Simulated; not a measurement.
{"material": "amorphous Sn₆₅Ge₂₈In₇ oxide", "family": "amorphous oxide semiconductors", "design": {"base": "Sn", "second": "In", "second_percent": 7, "third": "Ge", "third_percent": 28, "fourth": null, "fourth_percent": 0}, "nominal_atomic_percent": {"Ge": 9.44, "In": 2.36, "O": 66.27, "Sn": 21.92}, "method": "One cell of this glass, which learned potentials quenched from the melt and DFT then relaxed. One cell's values scatter about the glass's. Springs kept the hot anions from pairing. So fast a quench leaves more disorder than a real glass has, and the composition may really crystallise or unmix. VASP then calculated the cells in r²SCAN+rVV10 at one k-point, without spin. A cell counts as relaxed if no force is over 0.15 eV/Å. A learned potential proposes how the ions follow a strain or a field, and directions in which it slides are pinned. That can leave one cell's modulus a fifth too high. The moduli are Voigt's averages, an upper bound. Neighbours are counted within 1.32 times the cation's usual distance to its three nearest anions, and their means are over the cations. The mean bond length averages each kind of bond's median. The formation energy is from the elements' crystals and molecules, whose runs had their own cutoff and k-meshes, with no correction. The electrons' responses are plain r²SCAN's. ε∞ is from our DFT code, by perturbation theory on a 3×3×3 mesh, with the cells as VASP had relaxed them. The ions' part of κ is VASP's, with Born charges from a finite field at one k-point. The spectrum is VASP's, of independent electrons on a 3×3×3 mesh, with the empty bands raised by HSE06's shift. Tauc's line is fitted where α is 30,000 to 200,000 per cm, and no gap is given where it ends well below the cells' lowest transitions. The index is at 633 nm, from our DFT code's ε∞, with that spectrum's dispersion.", "check_against_measurements": {"summary": "Against measurements on dense films and bulk glasses of oxides and oxynitrides, this method's mean error, and its root-mean-square error in a change, were: density 1% low and 5% (45 cases); Young's modulus 18% low and 21% (29 cases); index 1% high and 3% (34 cases); dielectric constant κ 3% low and 37% (76 cases); Tauc gap 13% low and 23% (31 cases, and 1 with no value). Over amorphous materials of all sorts, they were 1% high and 2% for 50 bond lengths, and 1% high and 13% for 53 coordination numbers. No formation energy or thermal conductivity was compared. Those cases had ε∞ from VASP's finite field at one k-point, so the index and κ with our DFT code's ε∞ haven't been compared with measurements.", "properties": {"density": {"bar": "met", "least_change_taken_as_resolved": "12%"}, "Young's modulus": {"bar": "missed, with an error in a change of 21% (23% among films), against a bar of 11% and 64% for predicting no change", "least_change_taken_as_resolved": "26%"}, "refractive index": {"bar": "missed, with an error in a change of 4.1% among films, against a bar of 3.5% and 19% for predicting no change", "least_change_taken_as_resolved": "7%"}, "dielectric constant κ": {"bar": "missed, with an error in a change of 37% (45% among films), against a bar of 15% and 90% for predicting no change", "least_change_taken_as_resolved": "57%"}, "mean bond length": {"bar": "missed, with an error in a change of 2.7% among films, against a bar of 2% and 22% for predicting no change", "least_change_taken_as_resolved": "4%"}, "mean coordination number": {"bar": "missed, with an error in a change of 13% (15% among films), against a bar of 10% and 69% for predicting no change", "least_change_taken_as_resolved": "17%"}}}, "atoms_in_the_cell": {"Ge": 10, "In": 2, "O": 67, "Sn": 22}, "density_g_per_cm3": 6.017, "youngs_modulus_gpa": 93.225, "mean_coordination": 5.618, "mean_bond_length_angstrom": 2.035, "formation_energy_ev_per_atom": -1.7, "static_dielectric_constant": 14.909, "refractive_index": 2.064, "tauc_gap_ev": 2.377, "bulk_modulus_gpa": 78.798, "shear_modulus_gpa": 35.778, "electronic_dielectric_constant": 4.054, "hse06_gap_between_levels_at_gamma_ev": 2.283, "failures": [], "structure_from_the_learned_potential": {"cubic_cell_side_angstrom": 10.888, "positions_angstrom": {"Ge": [[10.154, 8.746, 9.743], [6.473, 2.941, 9.817], [3.893, 5.592, 5.56], [10.292, 10.412, 6.114], [4.307, 10.257, 4.026], [10.244, 7.665, 4.878], [0.168, 5.004, 6.462], [5.891, 3.479, 1.627], [9.144, 1.808, 0.587], [9.428, 5.887, 8.85]], "In": [[3.68, 6.266, 2.183], [0.906, 4.597, 3.483]], "O": [[6.84, 4.233, 2.889], [4.052, 8.866, 4.992], [7.538, 3.69, 8.544], [5.935, 0.06, 4.362], [9.535, 5.148, 7.249], [3.861, 4.38, 6.85], [4.329, 4.322, 1.694], [3.515, 6.935, 6.658], [1.899, 4.756, 1.416], [10.849, 0.437, 7.476], [5.267, 2.551, 8.512], [0.691, 2.513, 3.349], [4.668, 7.529, 0.553], [10.743, 0.392, 4.658], [0.078, 3.142, 8.509], [5.302, 0.187, 9.712], [8.182, 6.61, 3.191], [2.122, 7.46, 1.421], [7.826, 6.641, 8.521], [7.743, 0.877, 8.176], [1.547, 5.13, 7.532], [6.071, 1.69, 2.033], [0.634, 10.485, 1.552], [3.215, 9.891, 7.943], [6.533, 8.845, 8.734], [6.537, 10.227, 0.777], [1.95, 6.713, 9.851], [10.859, 8.758, 6.116], [0.906, 9.481, 9.743], [9.602, 4.139, 4.118], [2.536, 1.502, 9.404], [10.377, 7.362, 8.644], [2.794, 0.215, 4.103], [10.112, 1.161, 10.134], [8.454, 10.126, 6.035], [5.701, 5.419, 5.475], [10.516, 5.714, 2.218], [6.156, 2.648, 5.815], [3.036, 10.285, 0.18], [10.569, 8.455, 3.396], [9.364, 3.315, 1.313], [3.4, 1.606, 1.831], [7.573, 1.626, 10.577], [2.97, 5.439, 4.086], [3.029, 1.841, 6.822], [5.531, 10.76, 6.909], [0.332, 6.185, 5.098], [4.917, 2.505, 0.073], [8.978, 9.712, 10.846], [2.819, 4.097, 9.512], [7.844, 9.253, 2.786], [9.069, 0.592, 1.872], [5.444, 7.194, 3.156], [4.699, 9.824, 2.331], [8.65, 7.307, 5.638], [4.188, 7.708, 8.984], [1.225, 2.054, 0.762], [6.299, 7.987, 6.225], [7.276, 7.309, 0.373], [0.659, 3.508, 5.715], [9.063, 9.523, 8.51], [10.037, 5.227, 10.322], [6.773, 4.147, 0.213], [10.411, 7.883, 0.482], [8.154, 1.396, 4.257], [5.312, 5.423, 8.721], [8.928, 2.24, 6.382]], "Sn": [[7.321, 10.48, 9.713], [9.782, 9.358, 1.829], [3.244, 5.861, 8.485], [4.518, 8.836, 6.935], [1.938, 2.999, 7.923], [0.633, 6.162, 0.534], [7.286, 0.349, 2.862], [1.223, 0.412, 10.485], [9.564, 1.817, 8.193], [4.125, 0.789, 8.127], [2.89, 8.366, 10.575], [8.697, 4.811, 2.474], [1.655, 0.95, 2.676], [2.928, 3.212, 0.48], [6.239, 8.373, 1.703], [9.997, 2.279, 4.686], [7.998, 8.402, 7.266], [7.129, 0.952, 6.069], [4.745, 0.47, 0.781], [5.932, 3.973, 7.201], [6.098, 7.019, 9.701], [6.836, 6.823, 4.59]]}}, "structure_relaxed_by_dft": {"cubic_cell_side_angstrom": 10.859, "positions_angstrom": {"Ge": [[10.142, 8.702, 9.679], [6.462, 2.941, 9.814], [3.894, 5.555, 5.53], [10.278, 10.415, 6.126], [4.274, 10.23, 4.022], [10.255, 7.676, 4.876], [0.162, 4.998, 6.436], [5.869, 3.482, 1.641], [9.151, 1.803, 0.601], [9.385, 5.829, 8.822]], "In": [[3.665, 6.275, 2.163], [0.912, 4.603, 3.449]], "O": [[6.832, 4.216, 2.908], [3.99, 8.838, 4.99], [7.591, 3.644, 8.541], [5.922, 0.03, 4.355], [9.484, 5.117, 7.203], [3.864, 4.342, 6.82], [4.31, 4.335, 1.682], [3.501, 6.894, 6.631], [1.882, 4.744, 1.391], [10.813, 0.538, 7.46], [5.289, 2.535, 8.485], [0.686, 2.53, 3.343], [4.661, 7.527, 0.532], [10.712, 0.406, 4.639], [0.06, 3.171, 8.538], [5.282, 0.177, 9.705], [8.143, 6.624, 3.159], [2.114, 7.46, 1.389], [7.794, 6.608, 8.481], [7.714, 0.85, 8.153], [1.543, 5.115, 7.505], [6.036, 1.691, 2.053], [0.627, 10.452, 1.539], [3.187, 9.842, 7.986], [6.562, 8.825, 8.752], [6.528, 10.211, 0.803], [1.97, 6.682, 9.805], [0.025, 8.765, 6.114], [0.927, 9.439, 9.699], [9.576, 4.162, 4.127], [2.515, 1.499, 9.377], [10.375, 7.279, 8.62], [2.773, 0.242, 4.103], [10.078, 1.146, 10.097], [8.434, 10.101, 5.999], [5.714, 5.402, 5.466], [10.486, 5.721, 2.207], [6.115, 2.618, 5.8], [3.026, 10.266, 0.183], [10.55, 8.447, 3.377], [9.347, 3.291, 1.367], [3.367, 1.614, 1.823], [7.563, 1.631, 10.571], [2.965, 5.419, 4.056], [3.022, 1.814, 6.796], [5.492, 10.705, 6.896], [0.359, 6.178, 5.08], [4.907, 2.508, 0.077], [8.947, 9.677, 10.779], [2.819, 4.064, 9.469], [7.826, 9.217, 2.791], [9.056, 0.571, 1.872], [5.419, 7.186, 3.162], [4.672, 9.795, 2.329], [8.651, 7.297, 5.624], [4.215, 7.664, 8.929], [1.191, 2.058, 0.753], [6.273, 7.978, 6.21], [7.268, 7.257, 0.393], [0.649, 3.457, 5.752], [9.124, 9.487, 8.414], [9.973, 5.193, 10.321], [6.761, 4.168, 0.226], [10.382, 7.86, 0.463], [8.124, 1.403, 4.235], [5.321, 5.37, 8.712], [8.87, 2.252, 6.358]], "Sn": [[7.302, 10.472, 9.712], [9.746, 9.325, 1.805], [3.247, 5.809, 8.448], [4.463, 8.793, 6.922], [1.889, 2.967, 7.867], [0.629, 6.145, 0.511], [7.264, 0.342, 2.85], [1.208, 0.408, 10.449], [9.475, 1.895, 8.191], [4.109, 0.779, 8.118], [2.881, 8.361, 10.499], [8.673, 4.824, 2.466], [1.624, 0.952, 2.676], [2.907, 3.204, 0.464], [6.228, 8.347, 1.702], [9.956, 2.29, 4.675], [7.978, 8.39, 7.241], [7.098, 0.926, 6.045], [4.722, 0.475, 0.795], [5.941, 3.954, 7.182], [6.103, 6.987, 9.679], [6.829, 6.826, 4.582]]}}, "run_times": ["r²SCAN response to a field in our DFT code, 4 runs (98 to 103 atoms): 29 to 34 s each on one H100."]}